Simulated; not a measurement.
{"formula": "GdIn", "space_group": "Pmmm", "property": "magnetic moments under pressure", "method": {"name": "r²SCAN, from cells of slightly less and more volume with the shape and atoms relaxed, at 0 K", "program": "dft", "known_error": "In our tests of r²SCAN on three strongly magnetic metals, the net moment's fall with pressure was within 12% of the measured one in two of them, but three times too small in YFe₂, and in 29 crystals whose d ln m/d ln V was 1 or more, another meta-GGA found no magnetic order in half, and typically differed by a factor of two in the rest."}, "notes": ["The remaining notes are on the crystal's structure and ground state.", "r²SCAN can choose the wrong magnetic order in a metal."], "structure": {"cell": {"a": 3.412, "b": 3.481, "c": 4.53}, "sites": [["Gd", "1a", 0, 0, 0], ["In", "1h", 0.5, 0.5, 0.5]], "relaxed_in": "r²SCAN", "starting_structure": "a calculated one from the Materials Project"}, "values": {"log_moment_slope_with_log_volume": 0.06, "hydrostatic_bulk_modulus_GPa": 57.1}, "ground_state": {"method": "r²SCAN", "program": "dft", "energy_above_hull_meV_per_atom": 0, "magnetic_order": "antiferromagnetic"}, "notes_on_the_results": {"notes": ["With 2% less and more volume (steps of 0.02 in ln V), and the shape and atoms relaxed, in the same magnetic order, the pressure changes by +1.19 and −1.10 GPa, which is a bulk modulus of 57.1 GPa. Each 1% of volume changes a by 0.41%, b by 0.39% and c by 0.20%.", "The integral of the spin density's size, which is 3.91 μB per atom, changes by −0.12% when squeezed and by +0.12% when stretched, so d ln m/d ln V is 0.06.", "The remaining notes are on the crystal's structure and ground state.", "The crystal's structure is within 0.1 Å of space group P4/mmm.", "The crystal's relaxation began in space group P4/mmm with 2 atoms in the primitive cell, and didn't keep that symmetry."]}, "run_times": {"this_property": ["r²SCAN relaxation in a fixed cell, 8 runs (4 atoms, 1,960 k-points, spin-polarised, 1 step): 12 to 27 s each on 16 vCPUs, summing to 2.5 min."]}}